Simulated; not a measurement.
{"formula": "Cs4B9S9", "space_group": "P-1", "property": "band gap", "method": {"name": "HSE06, without phonons or spin–orbit coupling, but for the values that name the coupling", "program": "dft"}, "notes": ["Coordinates of k are in the reciprocal axes of the conventional cell."], "structure": {"cell": {"a": 10.432, "b": 10.465, "c": 10.966, "alpha": 103.44, "beta": 92.16, "gamma": 109.7}, "sites": [["Cs", "2i", 0.0108, 0.1492, 0.3786], ["Cs", "2i", 0.3706, 0.1137, 0.13], ["Cs", "2i", 0.3821, 0.3156, 0.7594], ["Cs", "2i", 0.3787, 0.7445, 0.5297], ["B", "2i", 0.024, 0.3787, 0.8772], ["B", "2i", 0.0315, 0.6618, 0.98], ["B", "2i", 0.0413, 0.4906, 0.1456], ["B", "2i", 0.1332, 0.5615, 0.9179], ["B", "2i", 0.1395, 0.454, 0.0222], ["B", "2i", 0.1414, 0.628, 0.0843], ["B", "2i", 0.1793, 0.8522, 0.3007], ["B", "2i", 0.2302, 0.8237, 0.8565], ["B", "2i", 0.2574, 0.4288, 0.2501], ["S", "2i", 0.0107, 0.232, 0.7362], ["S", "2i", 0.0851, 0.8353, 0.9433], ["S", "2i", 0.1079, 0.4749, 0.2985], ["S", "2i", 0.2577, -0.0007, 0.4314], ["S", "2i", 0.2688, 0.6593, 0.8333], ["S", "2i", 0.2823, 0.776, 0.1935], ["S", "2i", 0.2864, 0.4115, 0.0812], ["S", "2i", 0.3296, 0.9651, 0.7981], ["S", "2i", 0.3697, 0.4067, 0.3607]], "relaxed_in": "r²SCAN", "starting_structure": "a measured one from the Crystallography Open Database"}, "values": {"band_gap_eV": 4.12, "gap_type": "indirect, but nearly direct", "valence_top_at": "zone-boundary point k = (0.5, 0, 0)", "conduction_bottom_at": "zone-boundary point k = (0.5, −0.5, 0.5)", "least_direct_gap_eV": 4.15, "least_direct_gap_at": "zone-boundary point k = (0.5, −0.5, 0.5)", "band_gap_with_spin_orbit_eV": 4.12}, "ground_state": {"method": "r²SCAN", "program": "dft", "energy_above_hull_meV_per_atom": 0, "band_gap_eV": 3.46, "magnetic_order": "none"}, "notes_on_the_results": {"notes": ["Spin–orbit coupling doesn't change the gap in r²SCAN on this structure, and so is taken not to change HSE06's."], "on_the_method": {"known_error": "In our tests on crystals other than halides to which it gave 4 to 6 eV, HSE06 missed 14 measured band gaps by 0.4 eV on average, nearly always too narrow, and 28 edges of absorption by as much, either way."}}, "run_times": {"this_property": ["HSE06 single point with band energies (44 atoms, 8 k-points, bands at 5 k-points): 79 s on 32 vCPUs (AMD EPYC).", "r²SCAN+SOC single point with band energies (44 atoms, 12 k-points, with a search for the band edges over many further k-points): 65 s on 16 vCPUs (AMD EPYC).", "Together these used 59 vCPU-minutes.", "Of these, the runs added for a study of the band edges with spin–orbit coupling (methods run: r²SCAN+SOC) used 17 vCPU-minutes.", "A calculation may also rest on runs that weren't added for it."]}}